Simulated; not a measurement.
{"formula": "BaLaCuCoO5", "space_group": "P4mm", "property": "electric field gradients and quadrupole couplings", "method": {"name": "r²SCAN+U (U = 3 eV on Cu and 2.3 eV on Co)", "program": "dft", "known_error": "In our tests on 74 crystals, none a known magnet or with a U, 83 quadrupole couplings lay typically 10% from the measured ones, but small ones can be far off, and in four salts with nearly degenerate d orbitals Fe's Mössbauer splittings were mostly 1.6 to 3 times too large."}, "notes": ["The gradients are for atoms at rest. Vzz is the tensor's principal value of largest size. A coupling is the size of eQVzz/h, for the isotope's tabulated quadrupole moment Q (Stone, IAEA, INDC(NDS)-0833, 2021). A site's number counts its element's sites in the structure's order.", "The gradients are those of the magnetic state, whose order, uneven filling of the orbitals or slight distortion can give a site a gradient or an asymmetry that the structure's symmetry forbids. Where it makes a site's atoms differ, the largest is given. An NQR line leaves out the hyperfine field of that order, which would split it.", "The remaining notes are on the crystal's structure and ground state.", "In our tests on ten oxides and oxychlorides of divalent Cu, the gap in r²SCAN with a U missed measured ones by 0.4 eV on average, and was from 1.0 too narrow to 0.4 too wide.", "r²SCAN+U can choose the wrong magnetic order, or give one to a crystal that really has none.", "Where Cu is beyond divalent, the gap and the moments can be false: r²SCAN with a U gave both to LaCuO₃, whose films are paramagnetic metals (Wang et al., arXiv:2504.07369, 2025)."], "caution": "Some of these results are doubtful; see the notes after them.", "values": {"sites": {"Ba": {"Vzz_1e21_V_per_m2": 3.71, "asymmetry": 0.0, "isotope": "137Ba", "quadrupole_coupling_size_MHz": 21.2, "highest_NQR_line_MHz": 10.6}, "La": {"Vzz_1e21_V_per_m2": -10.6, "asymmetry": 0.0, "isotope": "139La", "quadrupole_coupling_size_MHz": 52.8, "highest_NQR_line_MHz": 11.3}, "Cu": {"Vzz_1e21_V_per_m2": -11.1, "asymmetry": 0.0, "Vzz_axis": "along c", "isotope": "63Cu", "quadrupole_coupling_size_MHz": 58.8, "highest_NQR_line_MHz": 29.4}, "Co": {"Vzz_1e21_V_per_m2": 17.7, "asymmetry": 0.0, "isotope": "59Co", "quadrupole_coupling_size_MHz": 179, "highest_NQR_line_MHz": 38.5}, "O1": {"Vzz_1e21_V_per_m2": 5.38, "asymmetry": 0.0, "isotope": "17O", "quadrupole_coupling_size_MHz": 3.33, "highest_NQR_line_MHz": 1.0}, "O2": {"Vzz_1e21_V_per_m2": 11.0, "asymmetry": 0.31, "isotope": "17O", "quadrupole_coupling_size_MHz": 6.8, "highest_NQR_line_MHz": 2.0}, "O3": {"Vzz_1e21_V_per_m2": -7.7, "asymmetry": 0.94, "isotope": "17O", "quadrupole_coupling_size_MHz": 4.76, "highest_NQR_line_MHz": 1.27}}}, "structure": {"cell": {"a": 3.948, "c": 7.764}, "sites": [["Ba", "1a", 0, 0, 0], ["La", "1a", 0, 0, 0.4819], ["Cu", "1b", 0.5, 0.5, 0.2537], ["Co", "1b", 0.5, 0.5, 0.7391], ["O", "1b", 0.5, 0.5, 0.9668], ["O", "2c", 0.5, 0, 0.276], ["O", "2c", 0.5, 0, 0.677]], "relaxed_in": "r²SCAN+U (U = 3 eV on Cu and 2.3 eV on Co)", "starting_structure": "a calculated one from the Open Quantum Materials Database"}, "ground_state": {"method": "r²SCAN+U", "program": "dft", "energy_above_hull_meV_per_atom": 0, "magnetic_order": "antiferromagnetic"}, "notes_on_the_results": {"notes": ["By Löwdin's projections, Cu's d orbitals hold 9.32 electrons, and dxy + dx²−y² − (dxz + dyz)/2 − dz² is −0.53, with z along the axis of Vzz. These counts move charge from anions to cations, so they compare only between sites with like neighbours, and to about 0.03 electron. A positive imbalance makes Vzz more positive, but uneven p orbitals, which aren't counted, often outweigh it.", "Where the asymmetry is near 1, Vzz's sign and axis say little.", "The remaining notes are on the crystal's structure and ground state.", "The electrons with a U may settle in several states, and this is the lowest that a search found in this cell."]}, "run_times": {"this_property": ["r²SCAN+U single point with electric field gradients (18 atoms, 147 k-points, spin-polarised): 95 s on 4 vCPUs (AMD EPYC).", "r²SCAN+U single point (18 atoms, 147 k-points, spin-polarised): 1.7 min on 4 vCPUs (AMD EPYC).", "Together these used 13 vCPU-minutes."]}}